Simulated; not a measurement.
{"formula": "AgCuCdGeSe4", "space_group": "I-4", "property": "point defect", "of": {"defect": "Sb on Ge's site"}, "method": {"name": "HSE06 supercell at one k-point, with the atoms held where r²SCAN+rVV10 left them after a search in PBEsol, and corrected for its size", "program": "VASP 6.6.1, with our DFT code for the band gap and the permittivities, our DFT code for the step to the valence-band top, and pydefect 0.10.1 for the correction", "known_error": "Twenty donors' levels were 0.13 eV from measured ones on average, but the eight deeper than 0.1 eV were 0.3 off and the worst 1.2. Any check of this hybrid's levels against measurement, here or in the notes, used r²SCAN's step from the supercell's highest filled level to the valence-band top. None was repeated with the hybrid's own step, which is used here. That step is calculated in our DFT code, and is taken to be the same in VASP."}, "notes": ["Charges from +1 to −1 were calculated, in a supercell of 48 atoms whose images lie 10.9 Å apart. There, at one mean-value k-point, away from Γ, VASP relaxed nine defect structures with PBEsol, and then, with r²SCAN+rVV10, the best at each charge that the defect held. A relaxation stops, often at its first step in the second functional, once it is predicted to gain under 4 meV more in the first or 8 meV in the second, and that gain is counted. One that runs out of steps may have up to 50 meV left. The size correction (after Kumagai and Oba) uses a static permittivity of 11.8 to 12.9 by axis, from our DFT code's perturbation theory with r²SCAN. That functional gives this crystal a direct gap of only 0.16 eV, so the permittivity is a rough one, from a coarse k-mesh that avoids the points of high symmetry.", "Only the nearest neighbours are listed, so longer bonds may be left out.", "The remaining notes are on the crystal's structure and ground state.", "r²SCAN+rVV10 puts Cu's and Ag's filled d levels too high, so such a compound's gap is typically 0.6 to 1.1 eV too narrow, and can close."], "caution": "Some of these results are doubtful; see the notes after them.", "structure": {"cell": {"a": 5.863, "c": 11.303}, "sites": [["Ag", "2a", 0, 0, 0], ["Cu", "2b", 0, 0, 0.5], ["Cd", "2c", 0, 0.5, 0.25], ["Ge", "2d", 0, 0.5, 0.75], ["Se", "8g", 0.2134, 0.2544, 0.6222]], "relaxed_in": "r²SCAN+rVV10", "starting_structure": "a calculated one from the Open Quantum Materials Database"}, "values": {"host_band_gap_eV": 0.81, "stable_charges": [1, 0], "transition_levels": [{"charges": "+1/0", "above_valence_band_eV": 0.76, "below_conduction_band_eV": 0.05}]}, "ground_state": {"method": "r²SCAN+rVV10", "program": "our DFT code", "energy_above_hull_meV_per_atom": 13, "magnetic_order": "none"}, "notes_on_the_results": {"notes": ["VASP then ran HSE06 on three of the defect's structures and on the perfect cell, with the atoms held. Those are the states that were stable in r²SCAN or might become so, and the hybrid hasn't tested any other charge. The valence-band top is the perfect cell's highest level, moved by HSE06's own step from its k-point to the true top, and the gap of 0.8 eV is HSE06's by our DFT code. The step from the perfect cell's highest filled level to the valence-band top is 0.14 eV, by two HSE06 runs in our DFT code on r²SCAN+rVV10's structures: the perfect supercell at its one k-point, and the crystal's own cell on a k-mesh. Having only one k-point shifts that level, usually downwards through the exact exchange, and counting the step from it cancels that error.", "As the Fermi level rises through the gap, the defect's charge goes from +1 to 0. (+1/0) lies 0.76 eV above the valence-band top and 0.05 eV below the conduction-band bottom. No negative state was found to be stable in the gap (though the crossing (0/−1) lies only 0.35 eV inside the conduction band).", "Counting from the valence-band top, the study from r²SCAN+rVV10's energies, in the same gap, has (+1/0) at 0.68 eV.", "At a charge of +1, it has 4 Se at 2.55 Å, where Ge had 4 Se at 2.39 Å. At a charge of 0, with one unpaired electron and 76% of the atoms' spin on four Se and one Sb, it has 4 Se at 2.66 Å, where Ge had 4 Se at 2.39 Å.", "Not every starting structure settled in the search for a distortion that traps an electron at a charge of +1, so a lower state at a charge of 0 may have been missed."]}, "run_times": {"this_property": ["Our DFT code, r²SCAN single point, 2 runs (8 atoms): 11 s (4×4×4 k-mesh) and 22 s (200 k-points) on 4 vCPUs (AMD EPYC).", "Our DFT code, r²SCAN single point with band energies, 3 runs (8 atoms): from 16 s (128 k-points, bands at 3 k-points) to 35 s (128 k-points, bands at 97 k-points) on 4 vCPUs (AMD EPYC), summing to 67 s.", "Our DFT code, HSE06 single point with band energies, 2 runs (8 atoms, 75 k-points): 71 s (bands at 3 k-points) and 2.5 min (bands at 1 k-point) on 16 vCPUs.", "Our DFT code, HSE06 single point (8 atoms, 75 k-points): 42 s on 16 vCPUs (AMD EPYC).", "Our DFT code, r²SCAN DFPT permittivity and Born charges with their ground state (8 atoms, 4×4×4 k-mesh): 3.6 min on 16 vCPUs (AMD EPYC).", "Our DFT code, r²SCAN DFPT Γ-point phonons with their ground state (8 atoms, 4×4×4 k-mesh): 11 min on 16 vCPUs (AMD EPYC).", "pydefect, finite-size charge corrections, 11 runs: 2 to 3 s each on 4 vCPUs, summing to 26 s.", "Our DFT code, HSE06 single point of the perfect supercell for the step to the valence-band top (48 atoms, 1 k-point): 33 s on 16 vCPUs (Intel Xeon).", "Our DFT code, HSE06 single point with band edges for the step to the valence-band top (8 atoms, 125 k-points): 32 s on 16 vCPUs (Intel Xeon).", "Its runs, timed or not, include those on the perfect crystal, and the semilocal search for the defect's structures."]}}